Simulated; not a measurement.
{"formula": "SbAs3", "space_group": "R3m", "property": "optical response and colour of a metal", "method": {"name": "r²SCAN+rVV10", "program": "dft", "known_error": "In our tests on 21 metals, its reflectance near 633 nm missed the measured one by 4 percentage points in the median, but by 19 to 28 in copper, TiN and AuAl₂, and in an earlier test by 38 in VN."}, "notes": ["The spectrum is that of independent particles, without local fields or spin–orbit coupling. The free electrons' damping isn't calculated, but taken as 0.1 eV. The transitions between bands are smeared by 0.1 eV, and their lifetimes, which would smooth peaks and dips, are left out.", "A reflectance is a flat surface's at normal incidence, and the colour is that of its mirror reflection in daylight. They and ε are means over polarisations. The film is free-standing and has that mean ε, and the sunlight is AM1.5G. The sphere is far smaller than the wavelength, and a value for a range is a mean over photon energy.", "Local fields would change ε most for light polarised perpendicular to its layers.", "The lowest plasmon is taken as the first energy at which ε₁ rises through zero with an ε₂ under 2, or under 5 if that zero is sharp. The strongest peak of energy loss can lie far higher. Over 8 eV ε₁ often grazes zero, so the plasmon can be many eV wide, and another zero could have counted. Its energy hasn't been tested against measurement."], "caution": "The crystal's structure or ground state is in some doubt; see the notes after the results.", "values": {"unscreened_plasma_energy_of_free_electrons_eV": 2.36, "polarisation_of_plasmon_and_onset": "none, as they are those of the mean ε", "lowest_plasmon_eV": 17.99, "interband_onset_eV": null, "reflectance_percent": {"450 nm": 61, "550 nm": 58, "633 nm": 58, "650 nm": 58}, "permittivity_at_633_nm": {"ε1": 8.0, "ε2": 31}, "interband_ε2": {"0.5 eV": 54, "0.75 eV": 43, "1 eV": 35, "1.25 eV": 33, "1.5 eV": 32, "2 eV": 31, "3 eV": 34, "5 eV": 7.2}, "colour_CIELAB": {"L*": 81, "a*": 1, "b*": -3, "C*": 3}, "sunlight_absorbed_by_an_opaque_piece_percent": 41, "daylight_through_a_10_nm_film_percent": 14, "width_of_hyperbolic_range_eV": 0.0, "absorption_of_a_small_sphere_in_water_um2_per_um3": {"400 to 700 nm": 7.4, "700 to 1350 nm": 3.1}, "mean_interband_ε2_from_800_to_2500_nm": 38}, "structure": {"cell": {"a": 3.912, "c": 21.592}, "sites": [["Sb", "3a", 0, 0, 0], ["As", "3a", 0, 0, 0.2248], ["As", "3a", 0, 0, 0.5017], ["As", "3a", 0, 0, 0.7332]], "relaxed_in": "r²SCAN+rVV10", "starting_structure": "a guess, made by putting other elements into another crystal's structure, and relaxing or resizing it with learned potentials"}, "ground_state": {"method": "r²SCAN+rVV10", "program": "dft", "energy_above_hull_meV_per_atom": 24, "magnetic_order": "none"}, "notes_on_the_results": {"notes": ["The free electrons' plasma energy is 2.36 eV (2.3 across c and 2.4 along c). The mean ε₁ first rises through zero at 0.25 eV, but with an ε₂ of 79 that is too damped to count as a plasmon. The lowest zero that is sharp, or has little loss, is the plasmon at 17.99 eV.", "Up to 8 eV, the mean ε₂ of the transitions between bands has a local peak of 35 at 2.9 eV. It is already over 1 at 0.3 eV, the lowest energy that is looked at, so no onset is given. A clear window, in which it stays under 1 just above the plasmon, is looked for only where the plasmon lies under 5 eV.", "At 633 nm, by axis, ε is 2.5 + 37i across c and 19 + 20i along c. Depending on the polarisation, it reflects 62% across c and 49% along c, a contrast of 13 points.", "The absorption of a small sphere of it in water has no strong, clear peak between 0.5 and 5 eV, but rises to 69 μm² per μm³ by 5 eV. The sphere's plasmon needs ε₁ near −3.5 and a small ε₂.", "From 2.13 eV to 2.99 eV, ε₁ is negative for one polarisation and positive for another, and that is the widest of several such stretches. But to count as hyperbolic it has to be larger in size than ε₂ in both, and no such range is 0.05 eV wide. Within that stretch it comes nearest at 2.90 eV, where ε is −6.8 + 29i across c and 12 + 47i along c.", "The remaining notes are on the crystal's structure and ground state.", "Another structure of this formula, one from Alexandria in space group R-3m, lies 8 meV per atom below the crystal."]}, "run_times": {"this_property": ["r²SCAN+rVV10 single point with independent-particle optics (4 atoms, 722 k-points, 361-point k-mesh for the optics, 59 bands, k·p interpolation between the k-points): 55 s on 4 vCPUs (Intel Xeon)."]}}